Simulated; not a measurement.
{"formula": "Hf2CuAl3", "space_group": "P6_3/mmc", "property": "plasma frequency and Fermi velocity", "method": {"name": "r²SCAN", "program": "The DFT code and BoltzTraP2 26.3.1", "known_error": "In our tests on 28 metals, its plasma frequencies missed the measured ones by 13% in the median and were mostly too high, most of all in the magnets Fe and FeSn, at 1.7 and 2.6 times the measured."}, "notes": ["BoltzTraP2 interpolated the bands from 1440 irreducible k-points. The sums over the Fermi surface are at 300 K, without spin–orbit coupling. The plasma frequency is Drude's, unscreened. All electrons are taken to have one mean free path λ, which isn't calculated. Correlations that make electrons heavier are left out.", "These are the figures of the magnetic order that is given, and can change much with that order."], "caution": "The crystal's structure or ground state is in some doubt; see the notes after the results.", "values": {"plasma_frequency_eV": 3.4, "rms_fermi_velocity_1e5_m_per_s": 3.71, "resistivity_times_mean_free_path_1e-16_ohm_m2": 16.9, "lowest_plasma_frequency_eV": 2.91, "highest_plasma_frequency_eV": 4.21, "resistivity_times_mean_free_path_along_best_axis_1e-16_ohm_m2": 11.4, "resistivity_times_mean_free_path_along_worst_axis_1e-16_ohm_m2": 22.2, "spin_polarisation_of_current_percent": -29}, "structure": {"cell": {"a": 5.264, "c": 8.206}, "sites": [["Hf", "4f", "1/3", "2/3", 0.0673], ["Cu", "2a", 0, 0, 0], ["Al", "6h", 0.8312, 0.6624, 0.25]], "relaxed_in": "r²SCAN", "starting_structure": "a calculated one from the Alexandria database"}, "ground_state": {"method": "r²SCAN", "program": "dft", "energy_above_hull_meV_per_atom": 5, "magnetic_order": "ferromagnetic"}, "notes_on_the_results": {"notes": ["The plasma frequency is 2.91 eV in the ab plane and 4.21 along c, with a root mean square of 3.40.", "The resistivity times λ is 22.2 × 10⁻¹⁶ Ω m² in the ab plane and 11.4 along c, with a harmonic mean of 16.9.", "The mean plasma frequency is 2.03 eV for the majority spin and 2.73 eV for the minority spin, which add in squares. In these sums the two spins have 0.24 and 0.29 states per eV and atom, with root-mean-square velocities of 3.30 and 4.01 × 10⁵ m/s. With one relaxation time, the current's spin polarisation is 29%, in favour of the minority spin.", "The remaining notes are on the crystal's structure and ground state.", "The crystal lies 5 meV per atom above another structure of this formula, one from the Materials Project in space group R-3m.", "DFT often gives a metal weak moments that the real one lacks, so this one's may not be real."]}, "run_times": {"this_property": ["r²SCAN single point with band energies, 10 runs (12 atoms, 864 k-points, spin-polarised): from 24 s (bands at 105 k-points) to 60 s (bands at 585 k-points) on 16 vCPUs, summing to 6.7 min.", "BoltzTraP2, band interpolation and Boltzmann transport, 5 runs (12 atoms, 12 bands): from 4 s (48 irreducible k-points) to 23 s (1,440 irreducible k-points) on 4 vCPUs (AMD EPYC), summing to 46 s.", "Together these used 1.8 vCPU-hours."]}}